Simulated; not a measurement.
{"formula": "Mg2HgCdSe4", "space_group": "I-42m", "property": "relaxed structure and formation energy", "method": {"name": "r²SCAN+rVV10", "program": "dft", "known_error": "On compounds with a large volume per atom in our tests, it missed measured formation enthalpies by 0.06 eV per atom and volumes by 1.7% on average. Its competing phases and elements may have used any of our builds. Put on one zero, their energies agreed within 0.13 meV per atom in nine of ten, but about one magnetic run in fifty ended in another state."}, "notes": ["A learned potential took the relaxation's first steps, and DFT finished it. No distortion of lower symmetry was looked for, except any that an order of spins or orbitals brings, so the crystal may be unstable against one.", "The values with spin–orbit coupling rest on a further run, with no atom moved. All the others leave it out.", "The hull is built from a list of measured and predicted phases of these elements, in the same method. Most of those were relaxed by a learned potential and then loosely by DFT, which in a few left the potential's cell as it was.", "Our list of phases has no other structure of this formula, so none was compared.", "The gap in r²SCAN+rVV10 is typically 20 to 30% too narrow, by our tests.", "With spin–orbit coupling a gap in r²SCAN+rVV10 is usually too narrow, so it needn't be nearer the real one than the gap without."], "structure": {"cell": {"a": 6.047, "c": 11.946}, "sites": [["Mg", "4d", 0, 0.5, 0.25], ["Hg", "2a", 0, 0, 0], ["Cd", "2b", 0, 0, 0.5], ["Se", "8i", 0.2481, 0.2481, 0.3686]], "relaxed_in": "r²SCAN+rVV10", "before_relaxation": {"source": "a calculated one from the Alexandria database", "space_group": "I-42m", "cell": {"a": 6.129, "c": 12.144}, "sites": [["Mg", "4d", 0, 0.5, 0.25], ["Hg", "2a", 0, 0, 0], ["Cd", "2b", 0, 0, 0.5], ["Se", "8i", 0.2478, 0.2478, 0.3681]]}}, "values": {"formation_energy_eV_per_atom": -0.956, "energy_above_hull_meV_per_atom": 26, "cohesive_energy_eV_per_atom": 3.02, "band_gap_eV": 1.5, "gap_is_direct": true, "least_direct_gap_eV": 1.5, "density_g_per_cm3": 5.15, "volume_Å3_per_atom": 27.31, "magnetic_order": "none", "formation_energy_with_spin_orbit_eV_per_atom": -0.957, "band_gap_with_spin_orbit_eV": 1.39, "least_direct_gap_with_spin_orbit_eV": 1.39, "dimensions_of_bonding": 3, "is_polar": false, "nearest_neighbours_Å": {"Mg–Se": 2.56, "Cd–Se": 2.64, "Hg–Se": 2.67}, "neighbours": {"Mg": "4 Se at 2.56 Å [MgSe₄ tetrahedron]", "Hg": "4 Se at 2.67 Å [HgSe₄ tetrahedron]", "Cd": "4 Se at 2.64 Å [CdSe₄ tetrahedron]", "Se": "2 Mg at 2.56 Å, 1 Cd at 2.64 Å and 1 Hg at 2.67 Å"}, "lowest_mixture_of_other_formulas": [{"formula": "MgSe", "space_group": "Fm-3m", "share_of_atoms": 0.5, "formation_energy_eV_per_atom": -1.473, "structure_is_from": "the Materials Project"}, {"formula": "CdSe", "space_group": "P6_3mc", "share_of_atoms": 0.25, "formation_energy_eV_per_atom": -0.726, "structure_is_from": "the Materials Project"}, {"formula": "HgSe", "space_group": "P3_221", "share_of_atoms": 0.25, "formation_energy_eV_per_atom": -0.254, "structure_is_from": "the Materials Project"}], "energy_above_that_mixture_meV_per_atom": 26}, "notes_on_the_results": {"notes": ["Through its 4 Se, Mg shares corners with 4 Mg (Mg–Se–Mg 113°), 4 Hg and 4 Cd. Through its 4 Se, Hg shares corners with 8 Mg and 4 Cd. Through its 4 Se, Cd shares corners with 8 Mg and 4 Hg.", "The formation energy is relative to hcp Mg, solid Hg, hcp Cd and trigonal Se.", "The HgSe in the mixture lies 24 meV per atom below its usual form, which is in space group F-43m (COD 9000047).", "No moments survive from a start with parallel spins.", "The band gap is direct, at Γ."]}, "run_times": {"relaxation_and_ground_state": ["The learned potential PET-MAD, first guess at the structure, which DFT may not use (8 atoms): 11 s on 4 vCPUs (Intel Xeon).", "r²SCAN+rVV10 single point, 3 runs (8 atoms): from 6 s (32 k-points) to 10 s (200 k-points) on 4 vCPUs (AMD EPYC 9R45), summing to 25 s.", "r²SCAN+rVV10 relaxation (8 atoms, 75 k-points, 5 steps): 10 s on 16 vCPUs (AMD EPYC).", "r²SCAN+rVV10 single point with band energies (8 atoms, 75 k-points, bands at 49 k-points): 3 s on one H100 GPU.", "r²SCAN+rVV10 single point with band energies (8 atoms, 75 k-points, bands at 3 k-points): 8 s on 4 vCPUs (Intel Xeon Platinum 8375C).", "r²SCAN+rVV10+SOC single point with band energies (8 atoms, 32 k-points, bands at 7 k-points): 8 s on 16 vCPUs (AMD EPYC).", "r²SCAN+rVV10+SOC single point with band energies (8 atoms, 32 k-points, with a search for the band edges over many further k-points): 3 s on one H100 GPU.", "Together these used 7.7 vCPU-minutes and 6 s of an H100."]}}